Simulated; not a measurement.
{"what": "Decomposition of CuI in the gas", "formula": "CuI", "about": "The first step by which one uncharged molecule falls into two, in the gas, which competes with atomic layer deposition. Routes of several steps, chains of radicals, reactions between molecules and those on surfaces weren't searched, and any of them can be far faster. The molecule is a precursor, a co-reactant or a possible by-product of a cycle that deposits a conductor, and may never have been made. Formulas show which atoms are joined, and no multiple bonds.", "method": {"program": "The DFT code, in Gaussian basis sets, with all electrons and scalar relativity (X2C), but for the values that are marked as in plane waves.", "search": "The learned potential OrbMol-v2 searched each species' shapes, conformers and spins. It also ranked the breaking of every bond outside a ring, and the usual eliminations, in which an atom or group moves through a ring of up to six to another that then leaves. It sought the saddles of up to six with low products. DFT followed the loss of each ligand from a metal, and what the potential found likeliest of the rest. Retro-ene steps, those that break two bonds of a ring, and most within one alkyl group weren't searched.", "structures": "The lowest few forms of each low spin, and the saddles, were relaxed in PBE0-D3(BJ), which also gave the harmonic vibrations. That used x2c-TZVPPall on C and H, and the energies' basis on other atoms.", "energies": "Single points on those structures, each with a search for lower electronic states, in x2c-TZVPPall (quadruple zeta from K on) with added diffuse functions, and with no counterpoise correction. Open shells are unrestricted, and so is a singlet where that lowers it. Each species has the spin that is lowest in ωB97M-V, which is the main method, and a saddle has the molecule's. ωB97M(2) is a double hybrid, which can fail badly for a partly filled d shell.", "CCSD(T)": "On restricted Hartree–Fock orbitals, in x2c-TZVPPall, plus MP2's change on going to x2c-QZVPPall with added diffuse functions. Hf to Hg instead have cc-pwCVTZ-PP and cc-pwCVQZ-PP, with core potentials. The valence is correlated, with any shells just under it. It isn't extrapolated to a complete basis.", "plane_waves": "Four functionals that are used on metals' surfaces are shown for comparison, and enter no rate. They are PAW single points on the same structures and spins, with 10 Å or more between periodic images, and cutoffs centred on 510 or 570 eV. RPBE has no dispersion, and optB88-vdW is close kin to rev-vdW-DF2, so their agreement shows little.", "thermal_terms": "An ideal gas of rigid rotors with unscaled harmonic vibrations, in one conformer. The entropy of modes under about 100 cm⁻¹ is damped by Grimme's formula. All the methods share these terms, and the spin–orbit shift.", "charges_and_bond_orders": "Intrinsic charges come from the DFT code's own form of intrinsic atomic orbitals, and bond orders are Wiberg–Mayer indices in similar orbitals.", "rates": "A channel with a saddle has transition-state theory's rate, with no tunnelling. One without is a rough ceiling, as no path was calculated: the equilibrium constant, times the rate at which its products would rejoin at every collision of hard spheres 5 Å across. That ceiling and kT/h cap every channel. A barrier to rejoining, a change of spin or the need to line up can make the real rate lower by powers of ten. Each is then slowed to 100 Pa of N2 by Lindemann and Hinshelwood's formula, with strong collisions and harmonic states. They're forward rates alone, and an error of 10 kJ/mol changes one 8-fold at 300 °C. The shared entropies' error can be tenfold too, and isn't in the spread."}, "check_against_measurements": "On 30 measured transition metals' bond enthalpies (nearly all to F, Cl or methyl, and none of them to Zr or Hf), ωB97M-V is off by a mean of 18 kJ/mol (4.8%), and passes the marks that were set beforehand. On 19 measured enthalpies of splitting dimers (halides of Li, Na, K, Al, Ga, In, Sn and Fe, and Al2Me6), ωB97M-V is off by a mean of 5 kJ/mol (3.1%), and passes the marks that were set beforehand. Its cases on iron's chlorides hadn't all given a value. Those had too few cases like this molecule's fastest channel to check it. Against 5 measured rates of silanes' and aluminium alkyls' eliminations at high pressure, the rates were off by a mean factor of 18.1 in ωB97M-V, 19.8 in PBE0-D3(BJ) and 86.0 in r²SCAN-D4. As free-energy barriers, in ωB97M-V, 8 differences between them of over 0.2 eV (0.68 on average) were 29% off, and 100% had the right sign. So ωB97M-V missed our pass mark (tenfold, with differences under 50% off and 85% right in sign). No transition metal's rate was checked, nor the slowing at low pressure.", "searched": {"starts_of_the_molecule": 14, "channels_ranked_by_the_learned_potential": 1, "saddles_sought": 0, "saddles_that_it_found": 0}, "doubts": ["Some of these results are doubtful; see the notes after them."], "channels": [{"reaction": "CuI → Cu + I", "how": "a ligand leaves the metal", "products_less_the_molecule": {"enthalpy_at_298_K_kJ_per_mol": {"ωB97M-V": 269.5, "PBE0-D3(BJ)": 266.7, "r²SCAN-D4": 276.1, "ωB97M(2)": 276.4, "CCSD(T)": 273.4}, "agreement": "They agree on its sign, and span 10 kJ/mol, or 4% of ωB97M-V's.", "the_same_in_plane_waves": {"rev-vdW-DF2": 265.8, "r²SCAN+rVV10": 279.4, "optB88-vdW": 263.0, "RPBE": 247.6}, "spin–orbit_shift_within_those_kJ_per_mol (self-consistent two-component PBE0's)": -31.0, "PBE0-D3(BJ)_entropy_at_298_K_and_1_bar_J_per_mol_K": 91}, "ceiling_on_the_forward_rate_at_300_°C": {"log10_per_s_in_100_Pa_of_N2": {"ωB97M-V": -17.5, "PBE0-D3(BJ)": -17.2, "r²SCAN-D4": -18.1, "ωB97M(2)": -18.1, "CCSD(T)": -17.8}, "in_ωB97M-V": {"at_high_pressure": {"log10_per_s": -10.0, "Arrhenius_energy_kJ_per_mol": 268, "log10_of_the_prefactor_per_s": 14.5}, "log10_of_the_share_of_10_Pa_of_this_reactant_that_this_step_alone_would_split_at_equilibrium": -7.9}}}], "oligomers": {"Cu2I2 → 2 CuI": {"enthalpy_at_298_K_kJ_per_mol": {"ωB97M-V": 223.0, "PBE0-D3(BJ)": 227.4, "r²SCAN-D4": 247.0, "ωB97M(2)": 247.5, "CCSD(T)": 244.3}, "agreement": "They agree on its sign, and span 25 kJ/mol, or 11% of ωB97M-V's.", "the_same_in_plane_waves": {"rev-vdW-DF2": 212.9, "r²SCAN+rVV10": 250.9, "optB88-vdW": 211.2, "RPBE": 184.3}, "spin–orbit_shift_within_those_kJ_per_mol (self-consistent two-component PBE0's)": -1.3, "PBE0-D3(BJ)_entropy_at_298_K_and_1_bar_J_per_mol_K": 144}, "Cu3I3 → 3 CuI": {"enthalpy_at_298_K_kJ_per_mol": {"ωB97M-V": 494.3, "PBE0-D3(BJ)": 510.6, "r²SCAN-D4": 565.2, "ωB97M(2)": 567.5, "CCSD(T)": 560.9}, "agreement": "They agree on its sign, and span 73 kJ/mol, or 15% of ωB97M-V's.", "the_same_in_plane_waves": {"rev-vdW-DF2": 498.8, "r²SCAN+rVV10": 573.7, "optB88-vdW": 496.8, "RPBE": 436.1}, "spin–orbit_shift_within_those_kJ_per_mol (self-consistent two-component PBE0's)": -2.7, "PBE0-D3(BJ)_entropy_at_298_K_and_1_bar_J_per_mol_K": 309}, "Cu4I4 → 4 CuI": {"enthalpy_at_298_K_kJ_per_mol": {"ωB97M-V": 672.3, "PBE0-D3(BJ)": 700.3, "r²SCAN-D4": 775.9, "ωB97M(2)": 779.4}, "agreement": "They agree on its sign, and span 107 kJ/mol, or 16% of ωB97M-V's.", "the_same_in_plane_waves": {"rev-vdW-DF2": 683.8, "r²SCAN+rVV10": 787.5, "optB88-vdW": 683.9, "RPBE": 585.9}, "spin–orbit_shift_within_those_kJ_per_mol (self-consistent two-component PBE0's)": -3.4, "PBE0-D3(BJ)_entropy_at_298_K_and_1_bar_J_per_mol_K": 464}, "log10_of_the_share_of_formula_units_that_are_single_in_10_Pa": {"100 °C": {"ωB97M-V": -15.4, "PBE0-D3(BJ)": -16.2, "r²SCAN-D4": -18.8, "ωB97M(2)": -18.9}, "200 °C": {"ωB97M-V": -10.5, "PBE0-D3(BJ)": -11.1, "r²SCAN-D4": -13.1, "ωB97M(2)": -13.2}, "300 °C": {"ωB97M-V": -7.3, "PBE0-D3(BJ)": -7.8, "r²SCAN-D4": -9.4, "ωB97M(2)": -9.5}, "400 °C": {"ωB97M-V": -5.0, "PBE0-D3(BJ)": -5.4, "r²SCAN-D4": -6.8, "ωB97M(2)": -6.9}}}, "these_channels_together": {"conditions": "10 Pa of the vapour in 100 Pa of N2. The vapour is then mostly oligomers, whose own channels weren't calculated, so this is only the route through the few single molecules, and not the vapour's rate.", "fastest_of_them_at_300_°C": "the same in every method", "log10_of_the_ceiling_on_the_forward_rate_by_way_of_single_molecules_per_s": {"100 °C": {"ωB97M-V": -45.9, "PBE0-D3(BJ)": -46.2, "r²SCAN-D4": -50.1, "ωB97M(2)": -50.3}, "200 °C": {"ωB97M-V": -33.1, "PBE0-D3(BJ)": -33.4, "r²SCAN-D4": -36.4, "ωB97M(2)": -36.5}, "300 °C": {"ωB97M-V": -24.7, "PBE0-D3(BJ)": -25.0, "r²SCAN-D4": -27.5, "ωB97M(2)": -27.6}, "400 °C": {"ωB97M-V": -18.9, "PBE0-D3(BJ)": -19.1, "r²SCAN-D4": -21.3, "ωB97M(2)": -21.3}}, "spread_across_methods_in_powers_of_ten": {"100 °C": 4.4, "200 °C": 3.5, "300 °C": 2.9, "400 °C": 2.4}, "°C_at_which_the_ceiling_on_the_forward_rate_by_way_of_single_molecules_reaches_0.01_per_s": {"ωB97M-V": "over 800", "PBE0-D3(BJ)": "over 800", "r²SCAN-D4": "over 800", "ωB97M(2)": "over 800"}, "°C_at_which_CuI → Cu + I_alone_would_split_1%_of_10_Pa_of_its_reactant_at_equilibrium": {"ωB97M-V": "over 800", "PBE0-D3(BJ)": "over 800", "r²SCAN-D4": "over 800", "ωB97M(2)": "over 800"}}, "species": [{"species": "CuI", "spin_in_ωB97M-V": "singlet", "spins_relaxed_in_DFT": ["singlet", "triplet"], "in_PBE0-D3(BJ)": {"ligands": [{"ligand": "I", "count": 1, "distances_Å": {"Cu–I": [2.343]}, "summed_bond_order": 0.83, "intrinsic_charge_e": -0.48}], "centre's_charge_e": {"intrinsic": 0.48, "Bader": 0.39}, "dipole_moment_D": 4.34, "highest_filled_level_eV": -6.88, "orbital_gap_eV": 3.96, "zero_point_energy_kJ_per_mol": 1.6, "entropy_at_298_K_J_per_mol_K": 256, "atoms_Å": "Cu 0.000 0.000 0.000; I -1.056 1.903 -0.868"}}, {"species": "Cu2I2", "spin_in_ωB97M-V": "singlet", "spins_relaxed_in_DFT": ["singlet", "quintet"], "in_PBE0-D3(BJ)": {"ligands": [{"ligand": "I, bridging", "count": 2, "distances_Å": {"Cu–I": [2.507, 2.508]}, "summed_bond_order": 0.82, "intrinsic_charge_e": -0.49}], "distances_from_the_first_centre_to_the_others_Å": [2.388], "first_centre's_charge_e": {"intrinsic": 0.49, "Bader": 0.39}, "atoms_Å": "Cu 0.000 0.000 0.000; I -0.391 -1.194 -2.171; Cu -1.501 0.976 -1.581; I -1.112 2.170 0.589"}}, {"species": "Cu3I3", "spin_in_ωB97M-V": "singlet", "spins_relaxed_in_DFT": ["singlet", "septet"], "in_PBE0-D3(BJ)": {"ligands": [{"ligand": "I, bridging", "count": 3, "distances_Å": {"Cu–I": [2.446, 2.448]}, "summed_bond_order": 0.84, "intrinsic_charge_e": -0.42}], "distances_from_the_first_centre_to_the_others_Å": [2.634, 2.638], "first_centre's_charge_e": {"intrinsic": 0.42, "Bader": 0.34}, "atoms_Å": "Cu 0.000 0.000 0.000; I 0.681 -1.348 -1.926; Cu -1.017 -2.378 -0.497; I -2.705 -3.232 1.053; Cu -1.828 -1.016 1.608; I -0.819 1.181 1.979"}}, {"species": "Cu4I4", "spin_in_ωB97M-V": "singlet", "spins_relaxed_in_DFT": ["singlet", "nonet"], "in_PBE0-D3(BJ)": {"ligands": [{"ligand": "I, bridging", "count": 4, "distances_Å": {"Cu–I": [2.438, 2.438]}, "summed_bond_order": 0.85, "intrinsic_charge_e": -0.41}], "distances_from_the_first_centre_to_the_others_Å": [2.651, 3.746, 2.646], "first_centre's_charge_e": {"intrinsic": 0.41, "Bader": 0.33}, "atoms_Å": "Cu 0.000 0.000 0.000; I -1.069 2.047 -0.783; Cu -2.311 0.014 -1.298; I -3.574 -1.988 -1.884; Cu -3.339 -1.619 0.515; I -3.170 -1.313 2.927; Cu -1.026 -1.632 1.812; I 1.155 -1.999 0.783"}}, {"species": "Cu", "spin_in_ωB97M-V": "doublet", "spins_relaxed_in_DFT": ["doublet"]}, {"species": "I", "spin_in_ωB97M-V": "doublet"}], "relaxed_again_in_plane_waves": {"method": "From the same search, relaxed in rev-vdW-DF2 with the spin held, and with vibrations by finite differences. Its entropy is harmonic, at 1 bar, with softer modes raised to 50 cm⁻¹.", "species": [{"species": "CuI", "in_rev-vdW-DF2": {"spin": "singlet", "entropy_at_298_K_J_per_mol_K": 256, "wavenumbers_cm⁻¹_(imaginary_as_negative)": "263"}}, {"species": "Cu2I2", "in_rev-vdW-DF2": {"spin": "singlet", "entropy_at_298_K_J_per_mol_K": 374, "wavenumbers_cm⁻¹_(imaginary_as_negative)": "58 107 122 162 217 236"}}, {"species": "Cu3I3", "in_rev-vdW-DF2": {"spin": "singlet", "entropy_at_298_K_J_per_mol_K": 478, "wavenumbers_cm⁻¹_(imaginary_as_negative)": "55 55 62 86 86 105 105 142 161 229 273 273"}}, {"species": "Cu4I4", "in_rev-vdW-DF2": {"spin": "singlet", "entropy_at_298_K_J_per_mol_K": 586, "wavenumbers_cm⁻¹_(imaginary_as_negative)": "13 18 34 52 56 57 94 94 102 102 121 121 122 151 232 267 268 290"}}]}, "notes_on_the_results": {"doubts": ["The splitting of Cu2I2 or Cu3I3 or Cu4I4 isn't counted as decomposition. In ωB97M-V, under 0.1% of the formula units in 10 Pa are single CuI at 100 °C, and under 0.1% at 400 °C. The total lacks their reactions with each other, and the oligomers' own channels.", "ωB97M-V's energy to split Cu3I3 is 67 kJ/mol below CCSD(T)'s 570 (both electronic), so the main value is unsure.", "CCSD(T)'s energy to split Cu4I4 isn't given, as its runs in the two bases took unlike reference determinants, or differ too much to be combined.", "The DFT code warned of Cu in CCSD(T) (reference not lowest), so that method's value is less sure."]}, "run_times": ["search over shapes, conformers and spins, with the learned potential OrbMol-v2, 4 runs (2 to 8 atoms): 10 to 38 s each on 4 vCPUs (Intel Xeon).", "rev-vdW-DF2 relaxations and vibrations in plane waves, in the DFT code, 3 runs (2 to 6 atoms): 203 to 1,659 s each on 8 vCPUs (AMD EPYC).", "single points in four functionals in plane waves, in the DFT code, 8 runs (1 to 6 atoms): 49 to 297 s each on 8 vCPUs (AMD EPYC).", "rev-vdW-DF2 relaxations and vibrations in plane waves, in the DFT code (8 atoms): 1,420 s on 16 vCPUs (AMD EPYC).", "single points in four functionals in plane waves, in the DFT code, 2 runs (8 atoms): 51 to 55 s each on 16 vCPUs (AMD EPYC).", "PBE0-D3(BJ) relaxations and vibrations, in the DFT code, 3 runs (1 to 2 atoms): 8 to 71 s each on 4 vCPUs (AMD EPYC).", "single points in four functionals, with PBE0's charges and bond orders, in the DFT code, 4 runs (1 to 4 atoms): 8 to 169 s each on 4 vCPUs (AMD EPYC).", "survey of the ways to fall apart, with the learned potential OrbMol-v2 (2 atoms): 17 s on 4 vCPUs (AMD EPYC).", "PBE0 single points without and with spin–orbit coupling, in the DFT code, 4 runs (1 to 4 atoms): 5 to 11 s each on 4 vCPUs (AMD EPYC).", "CCSD(T) in a triple-zeta basis, and MP2 in a quadruple-zeta one, in the DFT code, 4 runs (1 to 2 atoms): 5 to 20 s each on 4 vCPUs (AMD EPYC, Intel Xeon).", "PBE0-D3(BJ) relaxations and vibrations, in the DFT code, 2 runs (4 to 6 atoms): 568 to 714 s each on 16 vCPUs (AMD EPYC).", "CCSD(T) in a triple-zeta basis, and MP2 in a quadruple-zeta one, in the DFT code, 2 runs (4 to 6 atoms): 71 to 511 s each on 16 vCPUs (AMD EPYC).", "single points in four functionals, with PBE0's charges and bond orders, in the DFT code (6 atoms): 207 s on 8 vCPUs (AMD EPYC).", "PBE0 single points without and with spin–orbit coupling, in the DFT code, 2 runs (6 to 8 atoms): 20 to 29 s each on 8 vCPUs (AMD EPYC).", "PBE0-D3(BJ) relaxations and vibrations, in the DFT code (8 atoms): 1,122 s on 32 vCPUs (AMD EPYC).", "single points in four functionals, with PBE0's charges and bond orders, in the DFT code (8 atoms): 192 s on 16 vCPUs (AMD EPYC).", "CCSD(T) in a triple-zeta basis, and MP2 in a quadruple-zeta one, in the DFT code (8 atoms): 48 s on one H200."]}